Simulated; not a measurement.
{"material": "amorphous Ge₄₉Sb₁₈Se₃₃", "nominal_atomic_percent": {"Ge": 49.0, "Sb": 18.0, "Se": 33.0}, "how_its_cells_were_made": "A learned potential (a NEP) cooled 6 melts of about 100 atoms (starting temperature 1200 K) at 0.7 K/ps, under 0.3 GPa, and another, PET-MAD, annealed them. VASP, in r²SCAN+rVV10 without spin, then relaxed each glass's atoms and volume at 0 K. The melts were cooled under a load, which was chosen to bring six trial glasses near their measured densities. So fast a quench leaves more disorder than a real glass has, and the composition may really crystallise or unmix.", "cell": "Number 2 of 6. One cell's values scatter about the glass's.", "atoms_in_the_cell": {"Ge": 49, "Sb": 18, "Se": 33}, "structure": {"method": "A learned potential's quench, last relaxed in r²SCAN+rVV10 by our DFT code.", "cubic_cell_side_angstrom": 13.888, "positions_angstrom": {"Ge": [[12.22, 8.01, 4.55], [10.37, 10.57, 12.75], [4.68, 10.31, 12.3], [9.4, 13.56, 9.75], [11.12, 4.5, 7.91], [12.92, 13.72, 6.36], [10.23, 1.9, 10.34], [8.78, 9.0, 3.89], [0.09, 12.52, 10.37], [5.92, 3.0, 11.13], [1.28, 6.87, 0.83], [4.01, 1.09, 2.21], [7.53, 8.83, 1.7], [5.45, 7.57, 1.39], [9.3, 0.83, 1.98], [4.81, 7.89, 12.9], [2.73, 6.59, 12.62], [5.38, 2.89, 7.34], [10.99, 1.14, 5.3], [1.4, 6.53, 6.81], [9.81, 3.21, 6.19], [12.98, 5.49, 6.59], [9.75, 5.54, 9.68], [1.87, 2.11, 6.62], [9.07, 7.16, 5.57], [10.33, 5.12, 12.05], [8.06, 13.89, 7.74], [8.54, 11.46, 4.35], [8.26, 5.97, 13.1], [5.66, 5.19, 2.1], [6.6, 6.78, 11.45], [12.35, 1.78, 13.79], [10.41, 2.73, 12.62], [12.91, 10.29, 13.53], [5.46, 10.32, 5.99], [6.3, 4.49, 4.35], [11.48, 12.19, 9.56], [8.77, 4.83, 4.6], [2.26, 8.85, 7.5], [5.85, 2.04, 3.78], [2.06, 7.21, 3.25], [9.55, 13.06, 5.99], [7.71, 4.39, 0.99], [12.88, 13.62, 12.54], [1.83, 7.24, 10.37], [12.33, 12.76, 2.68], [7.83, 2.43, 7.44], [0.29, 3.24, 3.58], [13.4, 8.48, 10.1]], "Sb": [[0.52, 12.71, 4.37], [4.58, 13.87, 13.49], [6.81, 11.38, 1.06], [7.06, 13.38, 11.14], [3.88, 4.18, 12.82], [2.39, 5.03, 4.78], [13.02, 5.28, 0.73], [1.93, 2.77, 11.25], [7.32, 10.76, 12.18], [5.78, 12.73, 8.59], [4.82, 5.34, 6.39], [3.43, 3.74, 1.7], [3.93, 9.11, 2.96], [8.34, 7.88, 9.59], [8.07, 1.97, 13.78], [4.11, 8.28, 9.33], [11.86, 1.53, 2.63], [9.5, 12.02, 1.87]], "Se": [[0.44, 3.18, 13.68], [6.9, 10.41, 7.88], [13.46, 3.13, 5.97], [11.03, 9.18, 2.91], [0.23, 9.88, 8.13], [3.39, 11.58, 13.88], [5.44, 5.2, 10.07], [10.53, 13.06, 12.75], [1.83, 5.29, 8.88], [0.48, 9.08, 1.17], [13.78, 12.44, 0.62], [12.18, 2.76, 9.22], [10.81, 10.01, 10.31], [0.49, 10.31, 11.62], [9.15, 7.95, 0.15], [3.14, 10.79, 6.3], [5.49, 8.2, 4.88], [0.84, 0.27, 7.89], [0.59, 8.71, 4.63], [8.15, 1.21, 4.05], [1.7, 1.19, 4.18], [11.5, 11.79, 7.08], [3.68, 10.71, 10.16], [9.63, 4.85, 2.38], [8.38, 3.41, 9.68], [12.26, 5.67, 4.26], [12.33, 6.41, 12.4], [7.41, 6.92, 7.31], [4.45, 1.92, 9.37], [2.34, 0.42, 12.16], [11.05, 8.09, 6.66], [6.17, 11.94, 4.39], [4.87, 1.13, 5.8]]}}, "density": {"method": "The volume that VASP's r²SCAN+rVV10 gave after the learned potential's quench.", "known_error": "It was about 4% under the measured density in 32 chalcogenide glasses and films.", "g_per_cm3": 5.18}, "thermal_conductivity": {"method": "Calculated by the harmonic theory of Allen and Feldman, in r²SCAN+rVV10 without spin, by our plane-wave PAW DFT code. That relaxed the cell's atoms again at its volume, to 0.003 eV/Å, and found its force constants by perturbation theory, at 300 eV and Γ. They were interpolated to 4×4×4 wavevectors. The long-ranged forces of the Born charges are left out in this cell, where the filled and empty levels at that k-point, which may be a defect's, lie within 0.5 eV, and the levels there are smeared by 0.05 eV. A mode's diffusivity sums its couplings to the others by the heat flux, and we gave that sum's delta function a Gaussian's standard deviation of 0.44 meV, which is four spacings of the lower half of the modes. The modes have Bose–Einstein statistics, and the structure is frozen at every temperature. Anharmonicity, the long free paths of sound waves, any electrons' heat and a film's interfaces are left out.", "known_error": "It usually reads low, and it failed its check on changes. For about 35 chalcogenide glasses and films at room temperature, it gave a median of about 0.75 of the measured value, and 0.6 to 1.15 for eight in ten. Most bulk selenides read about 0.7, as did Ge₂Sb₂Te₅, the best-measured film, while one laboratory's films and two Te-rich glasses mostly read high. It followed the changes among bulk Ge–Ga–Se glasses, but among like tellurides it did worse than assuming none. Other temperatures are unchecked, and many such glasses soften or crystallise below 600 K.", "at_300_k_w_per_m_k": 0.205, "along_x_y_and_z_at_300_k_w_per_m_k": [0.189, 0.206, 0.219], "by_temperature_w_per_m_k": {"100 K": 0.181, "150 K": 0.194, "200 K": 0.2, "250 K": 0.203, "300 K": 0.205, "400 K": 0.207, "500 K": 0.207, "600 K": 0.208}}, "run_times": ["r²SCAN+rVV10 relaxation, perturbation theory and Allen–Feldman sums in our DFT code (100 atoms): 921 s on 16 vCPUs (AMD EPYC)."]}